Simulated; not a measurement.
{"formula": "RbCoCl3", "space_group": "P6_3/mmc", "property": "orbital make-up of the electronic states", "method": {"name": "r²SCAN+U+rVV10 (U = 2.3 eV on Co), with Löwdin's projections of the states", "program": "our DFT code", "known_error": "In our tests on eleven compounds of Cr to Ni, VASP's U, which acts on other orbitals than our DFT code's, gave the d states 1 to 9 points more of the valence edge, in one made the lowest empty state another band's, and moved the d states' centre up by up to 0.4 eV and the anion's p down by up to 0.6 in the five where those were compared, while another choice of orbitals often changes a share by 10 to 60% of itself."}, "notes": ["Our DFT code projects the states on free atoms' orbitals, made orthogonal by Löwdin's method, and our own script averages over energy, so counts and shares are approximate.", "A shell's centre is the mean energy of the middle 80% of its filled states, over all its element's atoms, and its marks are the means around their 10% and 90% points. Its count includes its share of the bonds, so a formally empty shell has one too.", "Energies are from the valence-band top, and states are counted down to −12 eV, or −17 for Rb 4p and Cl 3p. A shell may have gaps between its marks, so its centre is a mean and needn't be a level. Weight in a distant band can pull a mark far out, and the centre too.", "The U lowers the filled states of the shell that it acts on and raises the empty ones, so these figures depend on its size.", "The shares of the highest filled and the lowest empty state are means over any states that are degenerate with them. Those within 0.3 eV can differ, since a flatter band nearby can outweigh that state.", "The rest of the states lies in shells that aren't named, such as most elements' outer s, or in no orbital, as between the atoms. Most metals' empty p shells aren't projected on, so their neighbours' counts and shares take in part of that weight.", "These states are calculated without spin–orbit coupling, which would split Rb 4p.", "The remaining notes are on the crystal's structure and ground state.", "In our tests on five chlorides and bromides, the gap in r²SCAN with a U was up to 1.5 eV too narrow.", "r²SCAN+U+rVV10 can choose the wrong magnetic order, or give one to a crystal that really has none."], "caution": "The crystal's structure or ground state is in some doubt; see the notes after the results.", "structure": {"cell": {"a": 6.951, "c": 5.897}, "sites": [["Rb", "2c", "1/3", "2/3", 0.25], ["Co", "2a", 0, 0, 0], ["Cl", "6h", 0.8378, 0.6756, 0.25]], "relaxed_in": "r²SCAN+U+rVV10 (U = 2.3 eV on Co)", "starting_structure": "a calculated one from the Materials Project"}, "values": {"filled_shells": {"Rb 4p": {"electrons_per_atom": 6.0, "centre_eV": -9.07, "lower_mark_eV": -9.1, "upper_mark_eV": -9.0}, "Co 3d": {"electrons_per_atom": 7.2, "centre_eV": -3.01, "lower_mark_eV": -4.9, "upper_mark_eV": -0.5}, "Cl 3p": {"electrons_per_atom": 5.6, "centre_eV": -1.95, "lower_mark_eV": -3.9, "upper_mark_eV": -0.5}}, "shares_within_0.3_eV_of_the_valence_band_top_percent": {"Cl 3p": 69, "Co 3d": 30, "the rest": 1}, "shares_within_0.3_eV_of_the_conduction_band_bottom_percent": {"Co 3d": 93, "Cl 3p": 5, "the rest": 2}, "shares_of_the_highest_filled_state_percent": {"Cl 3p": 66, "Co 3d": 33, "the rest": 1}, "shares_of_the_lowest_empty_state_percent": {"Co 3d": 94, "Cl 3p": 3, "the rest": 3}}, "ground_state": {"method": "r²SCAN+U+rVV10", "program": "our DFT code", "energy_above_hull_meV_per_atom": 0, "magnetic_order": "antiferromagnetic"}, "notes_on_the_results": {"notes": ["The highest energy at which Rb 4p holds most of the states is −9.00 eV, and the next band begins 3.70 eV above that.", "The remaining notes are on the crystal's structure and ground state.", "The electrons with a U may settle in several states, and this is the lowest that a search found in this cell."]}, "run_times": {"this_property": ["Our DFT code, r²SCAN+U+rVV10 single point with density of states (20 atoms, 60 k-points, 400-point k-mesh for the density of states, spin-polarised): 79 s on 16 vCPUs (AMD EPYC)."]}}